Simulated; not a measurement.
{"material": "amorphous Nb₆₁La₁₇Ti₁₂Si₁₀ oxide", "nominal_atomic_percent": {"La": 5.28, "Nb": 18.94, "O": 68.94, "Si": 3.11, "Ti": 3.73}, "how_its_cells_were_made": "The learned potential PET-MAD-S 1.6 cooled 6 melts of about 99 atoms (starting temperature 3100 to 3800 K) at 69 to 84 K/ps, with its pressure corrected to DFT's, to 45% of their starting temperature, and then to 300 K in a few ps. VASP, in r²SCAN+rVV10 without spin, then relaxed each glass's atoms and volume at 0 K. Springs kept the hot anions from pairing. So fast a quench leaves more disorder than a real glass has, and the composition may really crystallise or unmix.", "cell": "Number 1 of 6. One cell's values scatter about the glass's.", "atoms_in_the_cell": {"La": 5, "Nb": 19, "O": 69, "Si": 3, "Ti": 4}, "structure": {"method": "A learned potential's quench, last relaxed in r²SCAN+rVV10 by our DFT code.", "cubic_cell_side_angstrom": 11.185, "positions_angstrom": {"La": [[3.0, 2.82, 0.46], [6.77, 8.43, 9.2], [10.17, 3.44, 0.83], [5.68, 3.78, 3.27], [4.41, 5.48, 8.97]], "Nb": [[9.46, 10.11, 7.55], [1.86, 5.53, 2.85], [4.19, 2.31, 6.23], [5.99, 2.66, 8.88], [1.37, 5.99, 7.04], [6.67, 5.63, 0.49], [7.51, 1.57, 6.28], [8.17, 5.02, 8.35], [8.35, 7.31, 2.8], [0.82, 1.15, 6.54], [3.46, 7.11, 5.16], [9.55, 7.42, 5.82], [10.73, 10.21, 10.63], [3.2, 9.65, 10.54], [0.72, 0.72, 3.17], [9.56, 6.85, 11.12], [1.52, 6.55, 10.67], [5.37, 0.14, 1.0], [5.31, 10.14, 5.94]], "O": [[2.03, 5.71, 4.82], [3.26, 4.53, 2.33], [3.31, 6.0, 6.95], [8.7, 1.94, 4.88], [8.32, 8.69, 6.97], [2.53, 5.05, 10.46], [2.96, 7.71, 10.25], [9.79, 6.51, 1.88], [6.66, 4.54, 9.48], [11.13, 10.12, 8.64], [7.02, 10.88, 5.69], [7.04, 4.48, 5.03], [4.44, 2.96, 9.82], [5.02, 9.54, 10.52], [9.97, 7.67, 4.07], [10.96, 5.56, 10.79], [1.55, 6.72, 1.32], [0.87, 1.75, 4.76], [2.11, 10.59, 3.43], [1.54, 10.64, 6.48], [7.92, 7.6, 0.66], [1.43, 1.56, 1.75], [4.41, 8.88, 4.78], [8.19, 0.46, 8.01], [8.11, 9.16, 2.87], [0.64, 3.01, 10.32], [9.77, 4.1, 8.91], [10.17, 0.16, 6.36], [7.72, 7.2, 4.74], [10.74, 8.71, 6.67], [4.98, 10.18, 2.43], [1.26, 10.55, 10.96], [8.45, 5.0, 0.19], [2.44, 2.0, 7.05], [6.9, 6.05, 2.42], [7.96, 3.13, 2.52], [8.82, 9.8, 9.52], [7.6, 3.16, 7.48], [10.9, 8.16, 10.73], [6.41, 6.25, 7.65], [9.86, 0.83, 10.57], [5.05, 6.19, 4.91], [3.76, 3.15, 4.74], [7.03, 10.99, 0.09], [4.13, 0.33, 5.81], [1.07, 4.4, 8.0], [2.61, 9.74, 8.73], [7.31, 2.09, 10.1], [8.64, 5.8, 6.69], [10.26, 1.94, 2.7], [2.9, 7.49, 3.35], [9.75, 10.04, 1.08], [8.65, 6.65, 9.34], [8.14, 0.49, 2.7], [3.76, 0.42, 0.02], [2.87, 9.14, 1.22], [4.89, 3.68, 7.38], [10.99, 6.17, 6.07], [5.46, 4.36, 0.83], [10.47, 10.6, 3.42], [5.2, 1.78, 1.75], [5.33, 9.25, 7.51], [1.09, 7.11, 8.51], [5.74, 6.77, 10.5], [6.06, 2.11, 5.29], [5.73, 1.24, 7.69], [11.05, 2.08, 7.92], [2.12, 8.03, 6.27], [0.51, 4.43, 2.4]], "Si": [[0.08, 3.38, 8.86], [8.72, 1.93, 3.24], [9.12, 10.39, 2.53]], "Ti": [[6.73, 5.97, 5.77], [8.18, 0.49, 9.99], [1.36, 9.16, 7.54], [3.34, 9.35, 2.9]]}}, "density": {"method": "The volume that VASP's r²SCAN+rVV10 gave after the learned potential's quench.", "known_error": "It was 4% from the measured density (root mean square) in 45 oxide glasses and dense films.", "g_per_cm3": 4.56}, "thermal_conductivity": {"method": "Calculated by the harmonic theory of Allen and Feldman, in r²SCAN+rVV10 without spin, by our plane-wave PAW DFT code. That relaxed the cell's atoms again at its volume, to 0.003 eV/Å, and found its force constants by perturbation theory, at 500 eV and Γ. They were interpolated to 4×4×4 wavevectors, with the long-ranged forces of the Born charges. A mode's diffusivity sums its couplings to the others by the heat flux, and we gave that sum's delta function a Gaussian's standard deviation of 1.1 meV, which is four spacings of the lower half of the modes. The modes have Bose–Einstein statistics, and the structure is frozen at every temperature. Anharmonicity, the long free paths of sound waves, any electrons' heat and a film's interfaces are left out.", "known_error": "It usually reads low, and it failed its check on films. For about 55 bulk oxide glasses at room temperature, it gave a median 0.8 of the measured value, and 0.65 to 1.1 for eight in ten. About a quarter of those were measured as diffusivities, which we multiplied by our own heat capacities. For 19 oxide and nitride films the median was 0.8 too, but that range was 0.5 to 1.6, and it predicted the changes between one laboratory's films no better than assuming none. In–Zn and In–Ga–Zn oxides read 0.45 to 0.75, and no oxide of Hf or Zr could be checked. Other temperatures are nearly unchecked, and the cold values can be much lower still, as Si₃N₄'s was at 100 K.", "at_300_k_w_per_m_k": 0.728, "along_x_y_and_z_at_300_k_w_per_m_k": [0.749, 0.677, 0.756], "by_temperature_w_per_m_k": {"100 K": 0.383, "150 K": 0.513, "200 K": 0.607, "250 K": 0.676, "300 K": 0.728, "400 K": 0.796, "500 K": 0.836, "600 K": 0.861}}, "dielectric_response": {"method": "Perturbation theory in r²SCAN+rVV10 by our DFT code, on a shifted 2×2×2 mesh, with the ions' part from the harmonic modes at Γ. One soft mode can dominate that part in a cell.", "known_error": "These weren't themselves checked against measurements. In 356 oxide cells both constants were a median 2% above those of a method in VASP, whose static constant erred by about 25% against measured oxides. That one was 1.6 to 1.8 times too high for five of nine films with much La or Zr, and only 0.4 to 0.6 of the four highest measured constants, those of Nb₂O₅, SrTa₂O₆, LaLuO₃ and a bismuth borate.", "electronic_dielectric_constant": 4.32, "static_dielectric_constant": 21.3, "mean_born_charges_e": {"La": 4.7, "Nb": 5.75, "O": -2.38, "Si": 4.01, "Ti": 4.95}}, "run_times": ["r²SCAN+rVV10 relaxation, perturbation theory with a field and Allen–Feldman sums in our DFT code (100 atoms): 669 s on 16 vCPUs (AMD EPYC)."]}